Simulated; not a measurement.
{"formula": "Y3Ni4Zn2", "space_group": "Amm2", "property": "optical response and colour of a metal", "method": {"name": "r²SCAN", "program": "our DFT code", "known_error": "In our tests on 21 metals, its reflectance near 633 nm missed the measured one by 4 percentage points in the median, but by 19 to 28 in copper, TiN and AuAl₂, and in an earlier test by 38 in VN."}, "notes": ["The spectrum is that of independent particles, without local fields or spin–orbit coupling. The free electrons' damping isn't calculated, but taken as 0.1 eV. The transitions between bands are smeared by 0.1 eV, and their lifetimes, which would smooth peaks and dips, are left out.", "A reflectance is a flat surface's at normal incidence, and the colour is that of its mirror reflection in daylight. They and ε are means over polarisations. The film is free-standing and has that mean ε, and the sunlight is AM1.5G. The sphere is far smaller than the wavelength, and a value for a range is a mean over photon energy.", "The lowest plasmon is taken as the first energy at which ε₁ rises through zero with an ε₂ under 2, or under 5 if that zero is sharp. The strongest peak of energy loss can lie far higher. Over 8 eV ε₁ often grazes zero, so the plasmon can be many eV wide, and another zero could have counted. Its energy hasn't been tested against measurement."], "values": {"unscreened_plasma_energy_of_free_electrons_eV": 3.91, "least_unscreened_plasma_energy_over_polarisations_eV": 3.5, "polarisation_of_plasmon_and_onset": "along a", "lowest_plasmon_eV": 13.35, "interband_onset_eV": null, "reflectance_percent": {"450 nm": 53, "550 nm": 58, "633 nm": 61, "650 nm": 61}, "permittivity_at_633_nm": {"ε1": -6.5, "ε2": 19}, "interband_ε2": {"0.5 eV": 73, "0.75 eV": 48, "1 eV": 38, "1.25 eV": 33, "1.5 eV": 24, "2 eV": 19, "3 eV": 13, "5 eV": 5.1}, "plasmonic_quality_−ε1/ε2_at_633_nm": 0.34, "colour_CIELAB": {"L*": 81, "a*": 1, "b*": 5, "C*": 5}, "sunlight_absorbed_by_an_opaque_piece_percent": 37, "daylight_through_a_10_nm_film_percent": 26, "width_of_hyperbolic_range_eV": 0.0, "absorption_of_a_small_sphere_in_water_um2_per_um3": {"400 to 700 nm": 18, "700 to 1350 nm": 4.9}, "mean_interband_ε2_from_800_to_2500_nm": 40}, "structure": {"cell": {"a": 3.755, "b": 11.903, "c": 6.885}, "sites": [["Y", "2a", 0, 0, 0], ["Y", "4d", 0, 0.1997, 0.3741], ["Ni", "2a", 0, 0, 0.5814], ["Ni", "2b", 0.5, 0, 0.3557], ["Ni", "4e", 0.5, 0.1656, 0.077], ["Zn", "4e", 0.5, 0.119, 0.6986]], "relaxed_in": "r²SCAN", "starting_structure": "a calculated one, made by putting other elements into a structure from the Materials Project or the Crystallography Open Database and relaxing it with the learned potential PET-OMat"}, "ground_state": {"method": "r²SCAN", "program": "our DFT code", "energy_above_hull_meV_per_atom": 54, "magnetic_order": "none"}, "repeats": [{"of": "a metal's optical spectrum", "report": ["Where the record gives no value, any figure that this repeat has for it isn't a value either.", "Optical spectrum by independent particles, in VASP with r²SCAN, on the structure that r²SCAN relaxed in our DFT code, without local fields or spin–orbit coupling. It takes from our DFT code what the highest bands add to ε₁. The free electrons' damping isn't calculated, but taken as 0.1 eV. VASP smears the transitions by 0.25 eV, against 0.1 in our DFT code, so more of the lowest ones' absorption can show at 0.5 eV.", "The free electrons' plasma energy is 3.67 eV (4.3 along a, 3.0 along b and 3.5 along c). The plasmon is given for light polarised along a, where the crystal conducts best. With the other transitions, the lowest plasmon lies at 13.33 eV, where that polarisation's ε₁ rises through zero and ε₂, with the free electrons' part, is 0.81.", "The transitions between bands give a mean ε₂ of 89 at 0.5 eV, 40 at 1 eV, 19 at 2 eV, 13 at 3 eV and 5.1 at 5 eV. For light polarised along a, their ε₂ is already over 1 at 0.3 eV, the lowest energy that is looked at, so no onset is given. A clear window, in which it stays under 1 just above the plasmon, is looked for only where the plasmon lies under 5 eV.", "At 633 nm (1.96 eV) the mean ε is −5.9 + 19i, so that −ε₁/ε₂ is 0.31, and a flat surface reflects 60%, as a mean over polarisations. By axis it reflects 60% along a, 58% along b and 62% along c, a contrast of 4 points.", "It reflects 53% at 450 nm, 57% at 550 nm and 60% at 650 nm. In daylight that is a lightness L* of 80, with a* = 1 (red is positive and green negative) and b* = 4 (yellow is positive and blue negative), for a chroma of 4.", "An opaque piece absorbs 37% of sunlight (AM1.5G), and a free film 10 nm thick, with its ε averaged over directions, would pass 26% of daylight.", "A sphere of it in water, far smaller than the wavelength, has a cross-section for absorption, in μm² for each μm³, of 17 from 400 to 700 nm and 4.9 from 700 to 1350 nm, as means over photon energy. It has no strong, clear peak between 0.5 and 5 eV, but rises to 99 by 5 eV. The sphere's plasmon needs ε₁ near −3.5 and a small ε₂.", "From 800 to 2500 nm the transitions between bands give a mean ε₂ of 44. Within that range their ε₂ is 89 at 0.5 eV, 53 at 0.75 eV, 40 at 1 eV, 32 at 1.25 eV and 25 at 1.5 eV.", "Between 0.3 and 8 eV, ε₁ has opposite signs for two polarisations over no range that is 0.05 eV wide, so it isn't hyperbolic.", "These values are from the mean of the spectra on several k-meshes, whose plasma energies are 3.6, 3.7 and 3.7 eV."]}], "notes_on_the_results": {"notes": ["The free electrons' plasma energy is 3.91 eV (4.4 along a, 3.5 along b and 3.8 along c). The plasmon is given for light polarised along a, where the crystal conducts best. With the transitions between bands, the lowest plasmon lies at 13.35 eV, where that polarisation's ε₁ rises through zero and ε₂, with the free electrons' part, is 0.79.", "For light polarised along a, the ε₂ of the transitions between bands is already over 1 at 0.3 eV, the lowest energy that is looked at, so no onset is given. A clear window, in which it stays under 1 just above the plasmon, is looked for only where the plasmon lies under 5 eV.", "At 633 nm, depending on the polarisation, it reflects 61% along a, 59% along b and 62% along c, a contrast of 4 points by the unrounded values.", "The absorption of a small sphere of it in water has no strong, clear peak between 0.5 and 5 eV, but rises to 100 μm² per μm³ by 5 eV. The sphere's plasmon needs ε₁ near −3.5 and a small ε₂.", "The remaining notes are on the crystal's structure and ground state.", "Another structure of this formula, one from Alexandria in space group C2/m, lies 39 meV per atom below the crystal."]}, "run_times": {"this_property": ["Our DFT code, r²SCAN single point with independent-particle optics (9 atoms, 384 k-points, 96-point k-mesh for the optics, 149 bands, k·p interpolation between the k-points): 2.7 min on 4 vCPUs (Intel Xeon)."]}}